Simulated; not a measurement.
{"formula": "Sc2HfAs3", "space_group": "I4/mmm", "property": "relaxed structure and formation energy", "method": {"name": "r²SCAN", "program": "dft", "known_error": "On compounds other than oxides and halides in our tests, it missed measured formation enthalpies by 0.06 eV per atom and volumes by 1.6% on average. Its competing phases and elements may have used any of our builds. Put on one zero, their energies agreed within 0.13 meV per atom in nine of ten, but about one magnetic run in fifty ended in another state."}, "notes": ["A learned potential took the relaxation's first steps, and DFT finished it. No distortion of lower symmetry was looked for, except any that an order of spins or orbitals brings, so the crystal may be unstable against one.", "The values with spin–orbit coupling rest on a further run, with no atom moved. All the others leave it out.", "The hull is built from a list of measured and predicted phases of these elements, in the same method. Most of those were relaxed by a learned potential and then loosely by DFT, which in a few left the potential's cell as it was.", "In our tests the cohesive energies of 22 transition metals missed by 0.4 eV per atom on average, and a compound carries its elements' errors in proportion.", "The states at the Fermi level are averaged over about 0.1 eV.", "A label such as As1 counts that element's sites, in the structure's order.", "The formation energy is relative to hcp Sc (ferromagnetic in r²SCAN, unlike the real metal; the moments lower that metal by about 40 meV per Sc atom), hcp Hf and black As (not its usual form).", "Our list of phases has no other structure of this formula, so none was compared."], "values": {"formation_energy_eV_per_atom": -1.453, "energy_above_hull_meV_per_atom": 9, "cohesive_energy_eV_per_atom": 5.29, "band_gap_eV": 0.0, "states_at_fermi_level_per_eV_per_atom": 0.25, "unenhanced_sommerfeld_coefficient_mJ_per_K2_per_mol_of_atoms": 0.6, "density_g_per_cm3": 6.78, "volume_Å3_per_atom": 20.12, "magnetic_order": "none", "formation_energy_with_spin_orbit_eV_per_atom": -1.453, "band_gap_with_spin_orbit_eV": 0.0, "states_at_fermi_level_with_spin_orbit_per_eV_per_atom": 0.26, "dimensions_of_bonding": 3, "is_polar": false, "nearest_neighbours_Å": {"Hf–As": 2.7, "Sc–As": 2.72}, "neighbours": {"Sc": "6 As (5 at 2.72 and 1 at 2.74 Å) [ScAs₆ octahedron]", "Hf": "6 As (2 at 2.70 and 4 at 2.72 Å) [HfAs₆ octahedron]", "As1": "4 Hf at 2.72 Å and 2 Sc at 2.74 Å", "As2": "1 Hf at 2.70 Å and 5 Sc at 2.72 Å"}, "shortest_distances_of_other_pairs_Å": {"Sc–Sc": 3.82, "Hf–Hf": 3.85, "Sc–Hf": 3.86}, "lowest_mixture_of_other_formulas": [{"formula": "Sc3HfAs4", "space_group": "Cmmm", "share_of_atoms": 0.889, "formation_energy_eV_per_atom": -1.502, "structure_is_from": "Alexandria"}, {"formula": "HfAs", "space_group": "P6_3/mmc", "share_of_atoms": 0.111, "formation_energy_eV_per_atom": -1.151, "structure_is_from": "the Materials Project"}], "energy_above_that_mixture_meV_per_atom": 9}, "structure": {"cell": {"a": 3.848, "c": 16.307}, "sites": [["Sc", "4e", 0, 0, 0.3321], ["Hf", "2a", 0, 0, 0], ["As", "2b", 0, 0, 0.5], ["As", "4e", 0, 0, 0.1654]], "relaxed_in": "r²SCAN", "before_relaxation": {"source": "a calculated one from the Alexandria database", "space_group": "I4/mmm", "cell": {"a": 3.856, "c": 16.369}, "sites": [["Sc", "4e", 0, 0, 0.3322], ["Hf", "2a", 0, 0, 0], ["As", "2b", 0, 0, 0.5], ["As", "4e", 0, 0, 0.1656]]}}, "notes_on_the_results": {"notes": ["Through its 6 As, Sc shares edges with 8 Sc and 4 Hf, and corners with 5 Sc (Sc–As–Sc 178 to 180°) and 1 Hf. Through its 6 As, Hf shares edges with 8 Sc and 4 Hf, and corners with 2 Sc and 4 Hf (Hf–As–Hf 180°).", "No lower state came from starting with parallel or opposed spins."]}, "run_times": {"relaxation_and_ground_state": ["The learned potential PET-MAD, first guess at the structure, which DFT may not use (6 atoms): 12 s on 4 vCPUs (AMD EPYC).", "r²SCAN single point, 10 runs: from 7 s (6 atoms, 72 k-points, spin-polarised) to 25 s (12 atoms, 196 k-points, spin-polarised, light settings) on 4 vCPUs (AMD EPYC), summing to 1.8 min.", "r²SCAN single point, 2 runs (12 atoms, spin-polarised, light settings): 11 s (200 k-points) and 20 s (288 k-points) on 16 vCPUs (AMD EPYC).", "r²SCAN relaxation (6 atoms, 400 k-points, 4 steps): 12 s on 4 vCPUs (AMD EPYC).", "r²SCAN single point with band energies (6 atoms, 400 k-points, bands at 172 k-points): 23 s on 4 vCPUs (AMD EPYC).", "r²SCAN single point with density of states (6 atoms, 144 k-points, 1,152-point k-mesh for the density of states): 15 s on 4 vCPUs (AMD EPYC).", "r²SCAN+SOC single point with density of states (6 atoms, 144 k-points, 1,152-point k-mesh for the density of states): 14 s on 16 vCPUs (AMD EPYC).", "Together these used 23 vCPU-minutes."]}}